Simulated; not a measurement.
{"formula": "TlCdAsTe3", "space_group": "P2_1/m", "property": "relaxed structure and formation energy", "method": {"name": "r²SCAN+rVV10", "program": "our DFT code"}, "notes": ["A learned potential took the relaxation's first steps, and DFT finished it. No distortion of lower symmetry was looked for, except any that an order of spins or orbitals brings, so the crystal may be unstable against one.", "The values with spin–orbit coupling rest on a further run, with no atom moved. All the others leave it out. In our tests on six compounds, our DFT code and VASP differed by 0.01 eV per atom on average in the coupling's effect on the formation energy.", "The hull is built from a list of measured and predicted phases of these elements, in the same method. Most of those were relaxed by a learned potential and then loosely by DFT, which in a few left the potential's cell as it was.", "Without spin–orbit coupling, which lowers free atoms of Tl, Pb, Bi and Po, the cohesive energy is too high.", "A label such as Te1 counts that element's sites, in the structure's order.", "Our list of phases has no other structure of this formula, so none was compared.", "Without spin–orbit coupling, a narrow gap in r²SCAN+rVV10 of a compound of Sb, Te, Hg or Tl can be too wide as well as too narrow.", "With spin–orbit coupling a gap in r²SCAN+rVV10 is usually too narrow, so it needn't be nearer the real one than the gap without."], "values": {"formation_energy_eV_per_atom": -0.239, "energy_above_hull_meV_per_atom": 28, "cohesive_energy_eV_per_atom": 2.61, "band_gap_eV": 0.88, "gap_is_direct": false, "least_direct_gap_eV": 1.1, "density_g_per_cm3": 6.86, "volume_Å3_per_atom": 31.25, "magnetic_order": "none", "formation_energy_with_spin_orbit_eV_per_atom": -0.214, "band_gap_with_spin_orbit_eV": 0.77, "least_direct_gap_with_spin_orbit_eV": 0.93, "dimensions_of_bonding": 3, "is_polar": false, "nearest_neighbours_Å": {"As–Te": 2.64, "Cd–Te": 2.81, "Tl–Te": 3.39}, "neighbours": {"Tl": "7 Te at 3.39 to 3.62 Å", "Cd": "4 Te (1 at 2.81, 2 at 2.84 and 1 at 2.95 Å) and 2 Cd at 3.26 Å [CdTe₄ tetrahedron, angles 100 to 113°]", "As": "5 Te (1 at 2.64, 2 at 2.89 and 2 at 3.00 Å)", "Te1": "1 Cd at 2.81 Å, 2 As at 2.89 Å and 3 Tl (2 at 3.54 and 1 at 3.62 Å)", "Te2": "3 As (1 at 2.64 and 2 at 3.00 Å) and 2 Tl at 3.39 Å", "Te3": "3 Cd (2 at 2.84 and 1 at 2.95 Å) and 2 Tl at 3.55 Å"}, "shortest_distances_of_other_pairs_Å": {"Tl–Cd": 3.9}, "lowest_mixture_of_other_formulas": [{"formula": "Tl2Te3", "space_group": "C2/c", "share_of_atoms": 0.417, "formation_energy_eV_per_atom": -0.224, "structure_is_from": "the Materials Project"}, {"formula": "CdTe", "space_group": "F-43m", "share_of_atoms": 0.333, "formation_energy_eV_per_atom": -0.517, "structure_is_from": "the Materials Project"}, {"formula": "As2Te3", "space_group": "C2/m", "share_of_atoms": 0.139, "formation_energy_eV_per_atom": -0.007, "structure_is_from": "the Materials Project"}, {"formula": "As", "share_of_atoms": 0.111}], "energy_above_that_mixture_meV_per_atom": 28}, "structure": {"cell": {"a": 8.681, "b": 4.353, "c": 10.292, "beta": 105.37}, "sites": [["Tl", "2e", 0.2129, 0.25, 0.256], ["Cd", "2e", 0.0873, 0.25, 0.6138], ["As", "2e", 0.6749, 0.25, 0.1127], ["Te", "2e", 0.1067, 0.25, 0.8912], ["Te", "2e", 0.547, 0.25, 0.85], ["Te", "2e", 0.7466, 0.25, 0.4649]], "relaxed_in": "r²SCAN+rVV10", "before_relaxation": {"source": "a calculated one from the Alexandria database", "space_group": "P2_1/m", "cell": {"a": 8.991, "b": 4.382, "c": 10.427, "beta": 105.57}, "sites": [["Tl", "2e", 0.2066, 0.25, 0.2477], ["Cd", "2e", 0.0855, 0.25, 0.6133], ["As", "2e", 0.6711, 0.25, 0.1153], ["Te", "2e", 0.1149, 0.25, 0.8919], ["Te", "2e", 0.5449, 0.25, 0.8523], ["Te", "2e", 0.753, 0.25, 0.4662]]}}, "notes_on_the_results": {"notes": ["Through its 2 As, Te1 shares an edge with 1 Te, and corners with 6 Te (Te–As–Te 95 to 173°). Through its 3 As, Te2 shares edges with 3 Te, and corners with 6 Te (Te–As–Te 93 to 173°). That count leaves out Tl and Cd.", "The formation energy is relative to hcp Tl, hcp Cd, grey As and trigonal Te.", "No moments survive from a start with parallel spins.", "The band gap is indirect, from a point near k = (0.5, 0.11, −0.03) to a point near k = (0.32, 0, −0.54). The least direct gap lies at a point near k = (0.33, 0, −0.54). Here k is in the reciprocal axes of the conventional cell."], "on_the_method": {"known_error": "On compounds with a large volume per atom in our tests, it missed measured formation enthalpies by 0.06 eV per atom and volumes by 1.7% on average. Its competing phases and elements may have used any of our builds. Put on one zero, their energies agreed within 0.13 meV per atom in nine of ten, but about one magnetic run in fifty ended in another state."}}, "run_times": {"relaxation_and_ground_state": ["The learned potential PET-MAD, first guess at the structure, which DFT may not use (12 atoms): 17 s on 4 vCPUs (AMD EPYC).", "Our DFT code, r²SCAN+rVV10 single point, 2 runs (12 atoms): 12 s (18 k-points) and 18 s (24 k-points, spin-polarised) on 4 vCPUs (Intel Xeon).", "Our DFT code, r²SCAN+rVV10 relaxation, 2 runs (12 atoms): 19 s (24 k-points, 9 steps) and 26 s (120 k-points, 8 steps) on 16 vCPUs (Intel Xeon).", "Our DFT code, r²SCAN+rVV10 single point with band energies, 3 runs (12 atoms, 30 k-points): from 13 s (bands at 69 k-points) to 24 s (bands at 86 k-points) on 16 vCPUs (Intel Xeon), summing to 51 s.", "Our DFT code, r²SCAN+rVV10 single point with band energies (12 atoms, 30 k-points, bands at 15 k-points): 18 s on 4 vCPUs (Intel Xeon).", "Our DFT code, r²SCAN+rVV10+SOC single point with band energies, 2 runs (12 atoms, 18 k-points): 20 s (bands at 14 k-points) and 32 s (with a search for the band edges over many further k-points) on 16 vCPUs (Intel Xeon).", "Together these used 44 vCPU-minutes."]}}